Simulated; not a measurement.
{"formula": "Mg2Mo3O8", "space_group": "P6_3mc", "property": "Seebeck coefficient against doping and temperature", "of": {"carriers": "holes"}, "method": {"name": "Boltzmann equation at a constant relaxation time, on r²SCAN+U's bands with spin–orbit coupling", "program": "The DFT code and BoltzTraP2 26.3.1", "known_error": "In our only tests with gaps over 1 eV in r²SCAN, on three oxides and TiCoSb, whose gaps reach 2.2 eV, it fell short of all 14 measured coefficients, typically by a third. Our checks add no k-points between the lines that a note describes, so a value can occasionally be off by several times what they show, above all where many bands cross near an edge, as in a supercell."}, "notes": ["Each mass is that of one parabolic band with as many holes and the same conductivity or Seebeck coefficient.", "The values without an axis are for grains of all orientations side by side.", "While one sign of carrier conducts, the coefficient depends on how the relaxation time changes with energy, and not on its length. The second set of values has scattering in proportion to the density of states, which in doped crystals missed measurements by more, nearly always falling short, and sometimes had the wrong sign.", "Doping only moves the Fermi level in the static crystal's bands, which is crude at 10²¹ per cm³. Phonon drag and polarons are left out, and whether the crystal can be so doped or so heated isn't calculated.", "The remaining notes are on the crystal's structure and ground state.", "In our tests on oxides, the gap in r²SCAN with a U missed measured ones by 0.5 eV on average, and was about as often too wide as too narrow.", "A U works against bonds between atoms of Mo or W, and favours moments in their place: in our tests with r²SCAN, it removed the pairs of MoO₂'s measured structure, and took the real La₂Mo₂O₇ from 9 to 67 meV per atom above the hull. This crystal has such bonds, so its energy above the hull is probably too high."], "caution": "Some of these results are doubtful; see the notes after them.", "values": {"net_doping_per_cm3": [1e+18, 1e+19, 1e+20, 1e+21], "seebeck_coefficient_microvolt_per_K": {"300 K": [825, 626, 428, 228], "600 K": [852, 654, 455, 254], "900 K": [866, 667, 469, 268]}, "seebeck_coefficient_with_scattering_by_density_of_states_microvolt_per_K": {"300 K": [829, 630, 432, 237], "600 K": [868, 669, 471, 271], "900 K": [900, 702, 503, 304]}, "seebeck_coefficient_by_axis_microvolt_per_K": {"a": {"300 K": [827, 629, 430, 229], "600 K": [846, 648, 449, 248], "900 K": [859, 660, 462, 260]}, "c": {"300 K": [null, null, null, null], "600 K": [null, null, null, null], "900 K": [null, null, null, null]}}, "conductivity_over_relaxation_time_1e18_per_ohm_m_s": {"300 K": [0.0014, 0.014, 0.14, 1.3], "600 K": [0.00084, 0.0084, 0.084, 0.8], "900 K": [0.0006, 0.006, 0.059, 0.57]}, "conductivity_over_relaxation_time_by_axis_1e18_per_ohm_m_s": {"a": {"300 K": [0.0018, 0.018, 0.18, 1.7], "600 K": [0.0011, 0.011, 0.11, 1.0], "900 K": [0.00076, 0.0076, 0.075, 0.72]}, "c": {"300 K": [null, null, null, null], "600 K": [null, null, null, null], "900 K": [null, null, null, null]}}, "fermi_level_below_the_valence_band_top_eV": {"300 K": [-0.21, -0.15, -0.09, -0.02], "600 K": [-0.45, -0.33, -0.21, -0.09], "900 K": [-0.71, -0.53, -0.35, -0.17]}, "conductivity_mass_in_electron_masses": {"300 K": [20, 20, 20, 22], "600 K": [33, 33, 34, 35], "900 K": [47, 47, 47, 49]}, "seebeck_mass_in_electron_masses": {"300 K": [13, 13, 13, 12], "600 K": [8.0, 8.0, 8.0, 7.6], "900 K": [6.0, 6.0, 5.9, 5.7]}, "highest_power_factor_over_relaxation_time_1e10_W_per_m_K2_s": {"300 K": 6.8, "600 K": 5.2, "900 K": 4.1}, "doping_at_that_power_factor_per_cm3": {"300 K": 1e+21, "600 K": 1e+21, "900 K": 1e+21}, "seebeck_coefficient_at_that_power_factor_microvolt_per_K": {"300 K": 228, "600 K": 254, "900 K": 268}, "gap_of_these_bands_eV": 2.49}, "structure": {"cell": {"a": 5.764, "c": 9.91}, "sites": [["Mg", "2b", "1/3", "2/3", 0], ["Mg", "2b", "1/3", "2/3", 0.4347], ["Mo", "6c", 0.1456, 0.8544, 0.6964], ["O", "2a", 0, 0, 0.0532], ["O", "2b", "1/3", "2/3", 0.8021], ["O", "6c", 0.1677, 0.8323, 0.3128], ["O", "6c", 0.4873, 0.5127, 0.5801]], "relaxed_in": "r²SCAN+U (U = 2.7 eV on Mo)", "starting_structure": "a measured one from the Crystallography Open Database"}, "ground_state": {"method": "r²SCAN+U", "program": "dft", "energy_above_hull_meV_per_atom": 68, "magnetic_order": "none"}, "notes_on_the_results": {"notes": ["The holes are so heavy that they may hop rather than move in bands, which the calculation assumes.", "The bands have a gap of 2.49 eV, against a gap of 2.50 eV without spin–orbit coupling.", "Within 0.3 eV of their top, the valence bands have maxima at M (3 valleys), at M (3 valleys, with one spin, 0.02 eV lower), at L (3 valleys, with one spin, 0.02 eV lower), at K (2 valleys, with one spin, 0.12 eV lower) and further off at other points. Valleys with a barrier of under 15 meV between them count as one. Where the coupling parts the spins, a valley that is named for a point may lie beside it. Where two bands cross, the interpolation can make the crossing look like a valley.", "The sums count the calculated bands' states within 1.2 eV of the band edges, with BoltzTraP2's limit on the Fermi function's argument (fd._FD_XMAX) set to 60. For the second set, our script finds the mean squared velocity at each energy in bins of 0.005 meV, on up to eight randomly shifted k-meshes.", "BoltzTraP2 interpolated the bands from 72 k-points that symmetry leaves distinct, and misses further points near the edges by about 1 meV. The crystal's lattice planes lie up to 9.9 Å apart, so each k-point near a band edge was put on a line of 16 across the zone, at right angles to those planes. As a check, the sums were repeated with lines of half as many, and with a Fourier series that is smoother from one line to the next, each time with other random shifts. That changes the given tables of Seebeck coefficients and conductivities by 2% or less, with a coefficient's size taken as at least 86 μV/K and at most 500. Any that it changes by over 5%, or doesn't give, is null, as is an axis's coefficient wherever its conductivity is. So is any mass or power factor that rests on one, or itself changes by over 10%, or whose best doping isn't settled.", "The highest power factor is sought among the dopings of 10¹⁷ to 10²¹ per cm³ that give the coefficient the carriers' own sign, and leave the Fermi level within 0.5 eV of the gap. At 300, 600 and 900 K it is still rising at one of those limits."]}, "run_times": {"this_property": ["r²SCAN+U+SOC single point with band energies, 3 runs (26 atoms, 48 k-points): from 93 s (bands at 24 k-points) to 8.4 min (bands at 54 k-points) on 16 vCPUs, summing to 12 min.", "BoltzTraP2, band interpolation and Boltzmann transport, 3 runs (26 atoms, 32 bands): from 35 s (72 irreducible k-points) to 47 s (40 irreducible k-points) on 4 vCPUs (AMD EPYC), summing to 2.0 min.", "BoltzTraP2, band interpolation and search for valleys (26 atoms, 32 bands, 24 irreducible k-points): 2 s on 4 vCPUs (AMD EPYC).", "Together these used 3.3 vCPU-hours."]}}